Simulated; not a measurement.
{"formula": "RhAsO4", "space_group": "I4_1md", "property": "Seebeck coefficient against doping and temperature", "of": {"carriers": "holes"}, "method": {"name": "Boltzmann equation at a constant relaxation time, on HSE06's bands with spin–orbit coupling, as our own script fitted them to its levels and r²SCAN's", "program": "The DFT code and BoltzTraP2 26.3.1", "known_error": "In our tests on 16 doped crystals with gaps under 1 eV in r²SCAN, it missed 66 measured coefficients by 20 μV/K in the median, and nine in ten by under 70."}, "notes": ["BoltzTraP2 interpolated the bands from 123 k-points that symmetry leaves distinct, and misses further points near the edges by about 1 meV.", "Each mass is that of one parabolic band with as many holes and the same conductivity or Seebeck coefficient.", "The values without an axis are for grains of all orientations side by side.", "While one sign of carrier conducts, the coefficient depends on how the relaxation time changes with energy, and not on its length. The second set of values has scattering in proportion to the density of states, which in doped crystals missed measurements by more, nearly always falling short, and sometimes had the wrong sign.", "Doping only moves the Fermi level in the static crystal's bands, which is crude at 10²¹ per cm³. Phonon drag and polarons are left out, and whether the crystal can be so doped or so heated isn't calculated."], "caution": "Some of these results are doubtful; see the notes after them.", "values": {"net_doping_per_cm3": [1e+18, 1e+19, 1e+20, 1e+21], "seebeck_coefficient_microvolt_per_K": {"300 K": [694, 496, 303, 141], "600 K": [794, 596, 398, 207], "900 K": [828, 641, 443, 248]}, "seebeck_coefficient_with_scattering_by_density_of_states_microvolt_per_K": {"300 K": [609, 411, 216, 49], "600 K": [718, 520, 323, 140], "900 K": [505, 589, 395, 207]}, "seebeck_coefficient_by_axis_microvolt_per_K": {"a": {"300 K": [693, 495, 302, 139], "600 K": [793, 595, 397, 206], "900 K": [825, 642, 444, 248]}, "c": {"300 K": [698, 500, 307, 146], "600 K": [797, 599, 401, 210], "900 K": [832, 641, 443, 246]}}, "conductivity_over_relaxation_time_1e18_per_ohm_m_s": {"300 K": [0.0095, 0.095, 0.93, 7.7], "600 K": [0.006, 0.06, 0.6, 5.4], "900 K": [0.0045, 0.045, 0.44, 4.2]}, "conductivity_over_relaxation_time_by_axis_1e18_per_ohm_m_s": {"a": {"300 K": [0.0097, 0.097, 0.95, 7.9], "600 K": [0.0061, 0.061, 0.6, 5.4], "900 K": [0.0045, 0.045, 0.45, 4.2]}, "c": {"300 K": [0.009, 0.09, 0.88, 7.5], "600 K": [0.0059, 0.059, 0.58, 5.3], "900 K": [0.0044, 0.044, 0.44, 4.1]}}, "undoped_seebeck_coefficient_microvolt_per_K": {"900 K": -710}, "undoped_seebeck_coefficient_with_scattering_by_density_of_states_microvolt_per_K": {"900 K": -834}, "undoped_seebeck_coefficient_by_axis_microvolt_per_K": {"a": {"900 K": -739}, "c": {"900 K": -593}}, "undoped_conductivity_over_relaxation_time_1e18_per_ohm_m_s": {"900 K": 0.0012}, "undoped_conductivity_over_relaxation_time_by_axis_1e18_per_ohm_m_s": {"a": {"900 K": 0.0015}, "c": {"900 K": 0.00072}}, "undoped_carriers_of_each_sign_per_cm3": {"900 K": 2.4e+16}, "fermi_level_below_the_valence_band_top_eV": {"300 K": [-0.14, -0.08, -0.02, 0.06], "600 K": [-0.36, -0.24, -0.12, 0.01], "900 K": [-0.6, -0.42, -0.24, -0.05]}, "conductivity_mass_in_electron_masses": {"300 K": [3.0, 3.0, 3.0, 3.6], "600 K": [4.7, 4.7, 4.7, 5.2], "900 K": [6.3, 6.3, 6.3, 6.8]}, "seebeck_mass_in_electron_masses": {"300 K": [4.7, 4.8, 4.8, 5.6], "600 K": [5.1, 5.1, 5.1, 5.1], "900 K": [4.9, 4.9, 4.9, 4.8]}, "highest_power_factor_over_relaxation_time_1e10_W_per_m_K2_s": {"300 K": 15, "600 K": 23, "900 K": 26}, "doping_at_that_power_factor_per_cm3": {"300 K": 1e+21, "600 K": 1e+21, "900 K": 1e+21}, "seebeck_coefficient_at_that_power_factor_microvolt_per_K": {"300 K": 141, "600 K": 207, "900 K": 248}, "gap_of_these_bands_eV": 1.5}, "structure": {"cell": {"a": 6.349, "c": 5.949}, "sites": [["Rh", "4a", 0, 0, 0], ["As", "4a", 0, 0, 0.4879], ["O", "8b", 0, 0.1876, 0.2619], ["O", "8b", 0, 0.1899, 0.7242]], "relaxed_in": "r²SCAN", "starting_structure": "a calculated one from the Materials Project"}, "ground_state": {"method": "r²SCAN", "program": "dft", "energy_above_hull_meV_per_atom": 0, "magnetic_order": "none"}, "notes_on_the_results": {"notes": ["The bands are r²SCAN's, corrected by a fit to HSE06's own levels at 42 k-points. Near the edges the fit misses a point that is left out of it by about 3 meV, on average.", "The bands have a gap of 1.50 eV, against a gap of 0.26 eV in r²SCAN with spin–orbit coupling.", "Within 0.3 eV of their top, the valence bands have maxima at a point near k = (0, 0, 0.64) (2 valleys), at a point near k = (0.55, 0, 0) (4 valleys, in one spin–orbit branch, 0.07 eV lower), at a point near k = (0.5, 0.44, 0.06) (2 valleys, in one spin–orbit branch, 0.23 eV lower) and at the zone-boundary point k = (0.5, 0.5, 0) (2 valleys, in one spin–orbit branch, 0.25 eV lower). Here k is in the reciprocal axes of the conventional cell. Valleys with a barrier of under 15 meV between them count as one. Where the coupling parts the spins, a valley that is named for a point may lie beside it.", "The undoped crystal's own electrons and holes change the coefficient by 10 μV/K or more up to 10¹⁸ per cm³ at 900 K, and the second set's often at heavier doping and lower temperature too. Those values hang on the gap, and on giving electrons and holes the same relaxation time.", "The undoped values hang on the gap, and the coefficient above all on the assumption that electrons and holes have the same relaxation time. At 900 K they hold only for a perfect crystal, since a real one's defects can outnumber so few carriers. At 900 K the coefficient can be tens of μV/K off, since the sums count no state over 18 kT from the Fermi level. At 300 and 600 K the gap is too wide for the sums to give them.", "The highest power factor is sought among the dopings of 10¹⁷ to 10²¹ per cm³ that give the coefficient the carriers' own sign, and leave the Fermi level within 0.5 eV of the gap. At 300, 600 and 900 K it is still rising at one of those limits.", "The remaining notes are on the crystal's structure and ground state.", "In r²SCAN, a gap as narrow as this crystal's is often half the real one, or less."]}, "run_times": {"this_property": ["r²SCAN+SOC single point with band energies, 5 runs (12 atoms, 192 k-points): from 9 s (bands at 6 k-points) to 29 s (bands at 97 k-points) on 16 vCPUs (AMD EPYC), summing to 80 s.", "Gaussian-process model of a hybrid's correction to the bands, 3 runs: 1 to 2 s each on 4 vCPUs (AMD EPYC), summing to 4 s.", "HSE06+SOC single point with band energies, 2 runs (12 atoms, 3×3×3 k-mesh, light settings): 54 s (bands at 20 k-points) and 59 s (bands at 16 k-points) on 16 vCPUs (AMD EPYC).", "BoltzTraP2, band interpolation and Boltzmann transport (12 atoms, 12 bands, 123 irreducible k-points): 11 s on 4 vCPUs (AMD EPYC).", "BoltzTraP2, band interpolation and search for valleys (12 atoms, 12 bands, 123 irreducible k-points): 4 s on 4 vCPUs (AMD EPYC).", "Together these used 53 vCPU-minutes."]}}